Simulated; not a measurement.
{"formula": "AgGaTe1.8S0.2", "space_group": "I-42d", "property": "random alloy", "of": {"alloy": "AgGa(Te1-xSx)2", "x": 0.1}, "method": {"name": "r²SCAN+rVV10 on a special quasirandom cell of 80 atoms, at 0 K and without the entropy of mixing; the gap is HSE06's without spin–orbit coupling, self-consistent on one k-point, plus what a dense mesh adds in the end members, and with degenerate band edges averaged", "program": "The DFT code, and icet 4.0 for the arrangement", "known_error": "In our tests on 14 alloys of tetrahedral semiconductors, the gap (with spin–orbit coupling, where that was calculated) was on average 0.2 eV narrower than the measured one (mostly at low temperature)."}, "notes": ["The cell holds only 4 S atoms, so it is a rough stand-in for a random alloy, above all for the bowing.", "The distances are means over each shared site's 4 nearest atoms."], "values": {"band_gap_eV": 1.25, "band_gap_with_spin_orbit_eV": 1.1, "gap_type": "direct", "valence_top_at": "Γ", "conduction_bottom_at": "Γ", "bowing_at_this_x_eV": 1.16, "bowing_with_spin_orbit_eV": 1.08, "end_members_gaps_in_this_structure_eV": {"AgGaTe2": 1.25, "AgGaS2": 2.29}, "mixing_energy_meV_per_atom": 12.0, "interaction_parameter_eV_per_shared_site": 0.266, "formation_energy_eV_per_atom": -0.321, "density_g_per_cm3": 5.9, "volume_Å3_per_atom": 29.12, "volume_above_vegards_law_percent": -0.1, "mean_nearest_neighbour_distances_Å": {"Ag–Te": 2.77, "Ag–S": 2.55, "Ga–Te": 2.62, "Ga–S": 2.34}}, "structure": {"cell": {"a": 6.265, "c": 11.869}, "sites": [["Ag", "4a", 0, 0, 0], ["Ga", "4b", 0, 0, 0.5], [{"Te": 0.9, "S": 0.1}, "8d", 0.2701, 0.25, 0.125]], "relaxed_in": "r²SCAN+rVV10", "starting_structure": "one between the relaxed AgGaTe2 and AgGaS2, both begun in the structure of AgGaTe2, which is a measured one from the Crystallography Open Database"}, "ground_state": {"method": "r²SCAN+rVV10", "program": "dft", "energy_above_hull_meV_per_atom": 12}, "notes_on_the_results": {"notes": ["The gap with spin–orbit coupling is HSE06's, less the 0.15 eV that the coupling takes from r²SCAN+rVV10's gap in this cell.", "The structure is the supercell's average, in AgGaTe2's symmetry, and the atoms lie up to 0.45 Å from its sites. A learned potential took the relaxation's first steps, and DFT finished it.", "The formation energy is relative to fcc Ag, α-Ga, orthorhombic S₈ and trigonal Te."]}, "run_times": {"this_property": ["r²SCAN+rVV10 single point, 4 runs (8 atoms): from 4 s (75 k-points) to 15 s (147 k-points) on 4 vCPUs, summing to 41 s.", "r²SCAN+rVV10 relaxation (8 atoms, 75 k-points, 5 steps): 9 s on 4 vCPUs (AMD EPYC 9R45).", "r²SCAN+rVV10 single point with band energies, 2 runs (8 atoms, 5×5×5 k-mesh): 12 s (bands at 3 k-points) and 23 s (bands at 61 k-points) on 4 vCPUs (Intel Xeon).", "r²SCAN+rVV10+SOC single point with band energies (8 atoms, 75 k-points, bands at 9 k-points): 20 s on 4 vCPUs (AMD EPYC 9R45).", "r²SCAN+rVV10+SOC single point with band energies (8 atoms, 75 k-points, with a search for the band edges over many further k-points): 14 s on 16 vCPUs (Intel Xeon).", "The learned potential PET-MAD, first guess at the structure, which DFT may not use (8 atoms): 11 s on 4 vCPUs (AMD EPYC).", "r²SCAN+rVV10 single point, 4 runs (8 atoms): from 9 s (75 k-points, spin-polarised) to 18 s (80 k-points) on 4 vCPUs (AMD EPYC), summing to 48 s.", "r²SCAN+rVV10 relaxation (8 atoms, 75 k-points, 5 steps): 13 s on 4 vCPUs (AMD EPYC).", "r²SCAN+rVV10 relaxation (80 atoms, 2×2×2 k-mesh, 5 steps): 1.9 min on 16 vCPUs (AMD EPYC).", "r²SCAN+rVV10 single point with band energies, 4 runs (8 atoms): from 6 s (75 k-points, bands at 3 k-points) to 10 s (10 k-points, bands at 3 k-points) on 4 vCPUs (AMD EPYC), summing to 33 s.", "r²SCAN+rVV10 single point with band energies (80 atoms, 1 k-point, bands at 1 k-point): 22 s on 16 vCPUs (AMD EPYC).", "The learned potential PET-MAD, relaxations of the shaken end members, with the choice of their supercell (80 atoms): 48 s on 4 vCPUs (AMD EPYC).", "HSE06 single point with band energies, 4 runs (8 atoms, bands at 3 k-points): from 12 s (10 k-points) to 44 s (75 k-points) on 16 vCPUs (AMD EPYC), summing to 99 s.", "icet and the learned potential PET-MAD, search for a special quasirandom structure, and its relaxation to start DFT from (80 atoms): 45 s on 4 vCPUs (AMD EPYC).", "r²SCAN+rVV10+SOC single point with band energies, 2 runs (8 atoms, 10 k-points, bands at 3 k-points): 12 to 22 s each on 4 vCPUs (AMD EPYC).", "r²SCAN+rVV10+SOC single point with band energies (80 atoms, 1 k-point, bands at 1 k-point): 1.7 min on 16 vCPUs (AMD EPYC).", "HSE06 single point with unfolded bands (80 atoms, 1 k-point, bands at 1 k-point): 16 min on 32 vCPUs (AMD EPYC).", "Together these used 11 vCPU-hours.", "Of these, the runs added for a random alloy's supercell (methods run: r²SCAN+rVV10, a learned potential, HSE06, r²SCAN+rVV10+SOC) used 10 vCPU-hours.", "A calculation may also rest on runs that weren't added for it.", "Its runs, timed or not, include those on its pure end members."]}}